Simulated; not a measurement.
{"formula": "Na2In2GeS6", "space_group": "Cc", "property": "an insulator's optical gap, which is its quasiparticle gap less the exciton's binding", "method": {"name": "G₀W₀ with the Bethe–Salpeter equation, starting from the crystal as relaxed in r²SCAN+rVV10", "program": "dft", "as_run": ["Optical gap by G₀W₀ and the Bethe–Salpeter equation, in the DFT code, from r²SCAN's states on its structure from r²SCAN+rVV10. Spin–orbit coupling, phonons and the ions' screening are left out."], "by_quantity": ["optical gap: G₀W₀ and the Bethe–Salpeter equation, for the lowest exciton, which may be dark or indirect"], "in_general": "The lowest singlet exciton's binding energy is taken off G₀W₀'s gap from r²SCAN, which copper can make 1 eV too low. Spin–orbit coupling, phonons and the ions' screening are left out. The result missed 45 measured optical gaps above 3 eV by 0.4 eV on average, against HSE06's 0.8. It was 0.3 eV too high in d⁰ and f⁰ oxides under 5 eV, probably partly because our basis is incomplete, and averaged 0.3 too low above 5 eV. The DFT code calculates the quasiparticle levels and solves the equation. Our own scripts extrapolate both in k-points and basis, subtract the binding from the gap, and use the Wannier–Mott formula for an exciton that is too wide.", "caveats": ["No parameter was fitted to measurement, but r²SCAN is G₀W₀'s usual start here because it came nearest to measured gaps in tests, which may have included this crystal."]}, "notes": ["Optical gap by G₀W₀ and the Bethe–Salpeter equation, in the DFT code, from r²SCAN's states on its structure from r²SCAN+rVV10. Spin–orbit coupling, phonons and the ions' screening are left out."], "values": {"optical_gap_by_G₀W₀_and_the_Bethe–Salpeter_equation_in_eV": 3.73, "energy_of_the_lowest_direct_exciton_by_G₀W₀_and_the_Bethe–Salpeter_equation_in_eV": 3.73, "excess_of_the_least_direct_gap_over_the_band_gap_by_G₀W₀_before_the_exciton_in_eV": 0, "binding_energy_of_the_exciton_that_the_optical_gap_counts_in_eV": 0.36, "band_gap_by_G₀W₀_before_the_exciton_in_eV": 4.09, "is_found_to_have_a_dark_or_weak_lowest_exciton_with_no_bright_line_within_0.4_eV_(counted_as_no_if_its_brightness_isn't_calculated)": false}, "structure": {"cell": {"a": 12.164, "b": 7.771, "c": 12.294, "beta": 109.05}, "sites": [["Na", "4a", 0, 0.0754, 0], ["Na", "4a", 0.2203, 0.3023, 0.6684], ["In", "4a", 0.0396, 0.4184, 0.3131], ["In", "4a", 0.3543, 0.0649, 0.0073], ["Ge", "4a", 0.2927, 0.2241, 0.2538], ["S", "4a", 0.02, 0.2758, 0.4832], ["S", "4a", 0.2156, 0.0022, 0.8099], ["S", "4a", 0.2173, 0.2526, 0.0655], ["S", "4a", 0.251, 0.4558, 0.3399], ["S", "4a", 0.4169, 0.1965, 0.626], ["S", "4a", 0.4843, 0.2294, 0.3021]], "relaxed_in": "r²SCAN+rVV10", "starting_structure": "a measured one from the Crystallography Open Database"}, "notes_on_the_results": {"notes": ["Band gap by G₀W₀: 4.09 eV, direct, at Γ. Other k-points, in another valley or along a flat band, lie so near an edge in energy that whether the gap is direct is too close to tell. Taken at face value, the valence band is 0.02 eV lower at a point near k = (0, 0.33, 0) than at Γ. Here k is in the reciprocal axes of the conventional cell.", "On r²SCAN's bands, all moved by one shift, the equation binds the lowest singlet exciton by 0.37 eV below the least direct gap, with an electronic permittivity of 4.00 in the random-phase approximation, after numerical corrections to the 0.46 and 0.38 eV that meshes of 18 and 48 k-points give. On G₀W₀'s own levels, by a run on a coarse mesh, that becomes 0.36 eV.", "The lowest singlet is dark, with an oscillator strength of only about 0.001 per nm³. It sets the optical gap all the same, since it can still absorb a little, by itself or with a phonon. The first bright line lies about 148 meV above it.", "Optical gap: 3.73 eV, with a numerical error of about 0.06 eV.", "Spin–orbit coupling changes r²SCAN's gap by under 0.02 eV, which isn't included."], "on_the_method": {"uncertainty_of_the_calculation": {"optical gap": "0.06 eV"}}}, "run_times": {"this_calculation": ["G₀W₀@r²SCAN quasiparticle energies with their ground state, 2 runs (22 atoms): 17 s (4 k-points, 1,341 bands, 100 eV screening cutoff) and 3.5 min (2 k-points, 2,753 bands, 165 eV screening cutoff) on 16 vCPUs (AMD EPYC).", "G₀W₀@r²SCAN quasiparticle energies with their ground state, 2 runs (22 atoms): 35 s (15 k-points, 1,341 bands, 100 eV screening cutoff) and 2.4 min (2 k-points, 5,339 bands, 260 eV screening cutoff) on 60 vCPUs (AMD EPYC).", "G₀W₀@r²SCAN quasiparticle energies with their ground state, 2 runs (22 atoms, 2 k-points): 36 s (1,341 bands, 100 eV screening cutoff) and 1.7 min (1,452 bands, 105 eV screening cutoff) on 4 vCPUs (AMD EPYC).", "r²SCAN+rVV10 single point with band energies (22 atoms, 24 k-points, bands at 5 k-points): 11 s on 16 vCPUs (Intel Xeon).", "r²SCAN single point (22 atoms, 24 k-points): 22 s on 4 vCPUs (AMD EPYC).", "r²SCAN single point (22 atoms, 75 k-points): 23 s on 16 vCPUs (AMD EPYC).", "r²SCAN single point with band energies, 3 runs (22 atoms): from 11 s (75 k-points, bands at 11 k-points) to 24 s (75 k-points, bands at 53 k-points) on 16 vCPUs (AMD EPYC), summing to 52 s.", "r²SCAN single point with band energies, 2 runs (22 atoms, 24 k-points): 14 s (bands at 1 k-point) and 23 s (bands at 5 k-points) on 4 vCPUs (AMD EPYC).", "r²SCAN DFPT permittivity and Born charges with their ground state (22 atoms, 48 k-points, 256-point k-mesh for the field's response in a reduced basis): 10 min on 16 vCPUs (AMD EPYC).", "BSE@r²SCAN singlet and triplet excitons with their ground state and RPA screening, 4 runs (22 atoms): from 91 s (18 k-points, 18 valence and 6 conduction bands, 441 empty bands in the screening, 50 eV screening cutoff) to 11 min (18 k-points, 36 valence and 34 conduction bands, 1,439 empty bands in the screening, 110 eV screening cutoff) on 16 vCPUs (AMD EPYC), summing to 22 min.", "BSE@G₀W₀@r²SCAN singlet exciton with its quasiparticle energies and ground state (22 atoms, 18 k-points, 18 valence and 6 conduction bands, 1,247 empty bands in the screening, 100 eV screening cutoff): 23 min on 16 vCPUs (AMD EPYC).", "r²SCAN+SOC single point with band energies (22 atoms, 24 k-points, with a search for the band edges over many further k-points): 77 s on 16 vCPUs (Intel Xeon).", "Together these used 20 vCPU-hours."]}}